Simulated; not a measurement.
{"formula": "Y2C", "space_group": "P-3m1", "property": "Bader charges", "method": {"name": "r²SCAN+rVV10, with Bader's analysis of the density", "program": "our DFT code", "known_error": "In our tests on over 100 crystals, our DFT code's and VASP's mean charges of an element differed by 0.01 e in the median, and by about 0.3 e at most, in perchlorates, where our DFT code's match a calculation with all the electrons."}, "notes": ["A Bader charge is not an oxidation state: in a salt it's usually smaller, and in an alloy it also counts how the atoms share the space.", "Our own script averages the atoms' charges, and gives any maximum of the density on a bond between two like atoms of a non-metal or metalloid to those atoms.", "Electrons between the atoms, as in an electride, count as an atom's unless the density has a maximum there."], "caution": "The crystal's structure or ground state is in some doubt; see the notes after the results.", "values": {"mean_charges_e": {"Y": 1.24, "C": -2.38}, "mean_basin_volumes_Å3": {"Y": 23.6, "C": 21.2}, "electrons_outside_the_atoms_per_formula_unit": 0.1}, "structure": {"cell": {"a": 3.615, "c": 6.159}, "sites": [["Y", "2d", "1/3", "2/3", 0.2186], ["C", "1a", 0, 0, 0]], "relaxed_in": "r²SCAN+rVV10", "starting_structure": "a calculated one from the Alexandria database"}, "ground_state": {"method": "r²SCAN+rVV10", "program": "our DFT code", "energy_above_hull_meV_per_atom": 22, "magnetic_order": "antiferromagnetic"}, "notes_on_the_results": {"notes": ["The density has maxima away from the nuclei, whose 0.10 electrons per formula unit belong to no atom.", "The basins leave out 2% of the cell, where the density is under 0.001 electrons per bohr³ or belongs to no atom.", "The remaining notes are on the crystal's structure and ground state.", "The crystal lies 22 meV per atom above another structure of this formula, a measured one (COD 1531888) in space group R-3m.", "Only some starts reach its moments, and DFT often gives such a metal moments that the real one lacks, so this one's may not be real."]}, "run_times": {"this_property": ["Our DFT code, r²SCAN+rVV10 single point with Bader charges (6 atoms, 1,800 k-points, spin-polarised): 31 s on 16 vCPUs (AMD EPYC)."]}}